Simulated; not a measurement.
{"series": "Binding of C₃H₄N₂, to give In(III) with n × pyrazole, at a net charge of +3", "what_changes": "the number of ligands, n", "about": "These values are gathered from the members' own records, and the series may have further members that aren't given here. A pair of members is compared in the methods that have both. The methods disagree on it if two put it in opposite orders, each by more than any stated margin, and it's otherwise too close to tell if one is within that margin. Signs are counted likewise. A percentage is null where the mean size is within the margin. Agreement between methods doesn't show that they're right.", "quantities": [{"quantity": "log₁₀ K of binding, with 12 outer waters", "methods_and_checks": ["Single points in def2-TZVPD and SMD water, with any CCSD(T) in a local approximation (DLPNO) and near its basis limit, on B3LYP-D4's structures and vibrations of the lowest forms that a learned potential proposed, at 25 °C. Any CCSD(T) has ωB97M-V's outer waters. All methods share their arrangements, which scatter by about 6 kJ/mol a solute, so small differences between members may be chance. Against 553 binding constants that were measured, or follow from measured constants, ωB97M-V's values with 12 outer waters were 2.5 powers of ten off on average (50% of their mean size), with a mean error of +1.8. The other methods' average misses were: PBE0-D3(BJ) 3.3, r²SCAN-D4 2.9, CCSD(T) 2.5 (on 131). Between like-charged cases that differ only in the ion or the ligand, the 2741 changes were off by 67% of their measured mean size, and 92% of the 1754 of a power of ten or more had the right sign. Within one oxidation state, the 2708 changes were off by 67% of their measured mean size, and 92% of the 1736 of a power of ten or more had the right sign. The check of ωB97M-V, whose marks were 2 powers of ten, 50% and 85%, was missed."], "members": [{"member": "n = 1", "note": "[In(H₂O)₆]³⁺ + C₃H₄N₂ ⇌ [In(C₃H₄N₂)(H₂O)₅]³⁺ + H₂O. Its record lists a doubt.", "ωB97M-V": 2.5, "PBE0-D3(BJ)": 2.0, "r²SCAN-D4": 1.8, "CCSD(T)": 2.6}, {"member": "n = 2", "note": "[In(C₃H₄N₂)(H₂O)₅]³⁺ + C₃H₄N₂ ⇌ [In(C₃H₄N₂)₂(H₂O)₄]³⁺ + H₂O. Its record lists a doubt.", "ωB97M-V": 2.4, "PBE0-D3(BJ)": 2.1, "r²SCAN-D4": 1.9}], "agreement": {"margin": 0.5, "all methods": {"on_each_member's_sign": {"agree": 2, "disagree": 0}, "on_each_pair's_order": {"agree": 0, "disagree": 0, "too_close_to_tell": 1}}, "PBE0-D3(BJ) against ωB97M-V": {"on_each_member's_sign": {"agree": 2, "disagree": 0}, "on_each_pair's_order": {"agree": 0, "disagree": 0, "too_close_to_tell": 1}, "mean_difference": -0.4, "mean_absolute_difference_as_percent_of_the_mean_size": 16.3, "mean_absolute_difference_in_changes_between_members_as_percent_of_their_mean_size": null}, "r²SCAN-D4 against ωB97M-V": {"on_each_member's_sign": {"agree": 2, "disagree": 0}, "on_each_pair's_order": {"agree": 0, "disagree": 0, "too_close_to_tell": 1}, "mean_difference": -0.6, "mean_absolute_difference_as_percent_of_the_mean_size": 24.5, "mean_absolute_difference_in_changes_between_members_as_percent_of_their_mean_size": null}}}, {"quantity": "log₁₀ K of binding, with no outer waters", "methods_and_checks": ["Single points in def2-TZVPD and SMD water, with any CCSD(T) in a local approximation (DLPNO) and near its basis limit, on B3LYP-D4's structures and vibrations of the lowest forms that a learned potential proposed, at 25 °C. Each species' form was chosen by ωB97M-V, allowing for outer waters, and so needn't be its lowest without them, or in another method. Against 553 binding constants that were measured, or follow from measured constants, ωB97M-V's values with no outer waters were 9.3 powers of ten off on average (185% of their mean size), with a mean error of +9.3. The other methods' average misses were: PBE0-D3(BJ) 10.0, r²SCAN-D4 10.1, LC-ωPBE-D3(BJ) 10.4, CCSD(T) 9.1 (on 188). Between like-charged cases that differ only in the ion or the ligand, the 2741 changes were off by 121% of their measured mean size, and 93% of the 1754 of a power of ten or more had the right sign. Within one oxidation state, the 2708 changes were off by 120% of their measured mean size, and 93% of the 1736 of a power of ten or more had the right sign. The check of ωB97M-V, whose marks were 2 powers of ten, 50% and 85%, was missed."], "members": [{"member": "n = 1", "note": "[In(H₂O)₆]³⁺ + C₃H₄N₂ ⇌ [In(C₃H₄N₂)(H₂O)₅]³⁺ + H₂O. Its record lists a doubt.", "ωB97M-V": 3.0, "PBE0-D3(BJ)": 3.6, "r²SCAN-D4": 2.7, "LC-ωPBE-D3(BJ)": 4.1, "CCSD(T)": 3.1}, {"member": "n = 2", "note": "[In(C₃H₄N₂)(H₂O)₅]³⁺ + C₃H₄N₂ ⇌ [In(C₃H₄N₂)₂(H₂O)₄]³⁺ + H₂O. Its record lists a doubt.", "ωB97M-V": 3.1, "PBE0-D3(BJ)": 3.6, "r²SCAN-D4": 2.7, "LC-ωPBE-D3(BJ)": 4.1}], "agreement": {"margin": 0.5, "all methods": {"on_each_member's_sign": {"agree": 2, "disagree": 0}, "on_each_pair's_order": {"agree": 0, "disagree": 0, "too_close_to_tell": 1}}, "PBE0-D3(BJ) against ωB97M-V": {"on_each_member's_sign": {"agree": 2, "disagree": 0}, "on_each_pair's_order": {"agree": 0, "disagree": 0, "too_close_to_tell": 1}, "mean_difference": 0.55, "mean_absolute_difference_as_percent_of_the_mean_size": 18.0, "mean_absolute_difference_in_changes_between_members_as_percent_of_their_mean_size": null}, "r²SCAN-D4 against ωB97M-V": {"on_each_member's_sign": {"agree": 2, "disagree": 0}, "on_each_pair's_order": {"agree": 0, "disagree": 0, "too_close_to_tell": 1}, "mean_difference": -0.35, "mean_absolute_difference_as_percent_of_the_mean_size": 11.5, "mean_absolute_difference_in_changes_between_members_as_percent_of_their_mean_size": null}, "LC-ωPBE-D3(BJ) against ωB97M-V": {"on_each_member's_sign": {"agree": 2, "disagree": 0}, "on_each_pair's_order": {"agree": 0, "disagree": 0, "too_close_to_tell": 1}, "mean_difference": 1.05, "mean_absolute_difference_as_percent_of_the_mean_size": 34.4, "mean_absolute_difference_in_changes_between_members_as_percent_of_their_mean_size": null}}}, {"quantity": "the product's shortest bond from the centre to that ligand, in Å", "methods_and_checks": ["B3LYP-D4 in C-PCM water, with no outer waters. Each species' form was chosen by ωB97M-V, allowing for outer waters, and so needn't be its lowest without them, or in another method."], "members": [{"member": "n = 1", "note": "In [In(C₃H₄N₂)(H₂O)₅]³⁺.", "B3LYP-D4": 2.173}, {"member": "n = 2", "note": "In [In(C₃H₄N₂)₂(H₂O)₄]³⁺.", "B3LYP-D4": 2.183}]}]}